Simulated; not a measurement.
{"formula": "FePd6Cu5", "space_group": "Cmmm", "property": "orbital make-up of the electronic states", "method": {"name": "r²SCAN, with Löwdin's projections of the states", "program": "our DFT code", "known_error": "In our tests on 61 crystals, our DFT code and VASP agreed within 0.05 eV on a centre and 1 point on a share nine times in ten, but another choice of orbitals often changes a share by 10 to 60% of itself, and typically moves a centre by 0.1 eV, or by 0.3 for an early metal's d and 0.7 for a metal's p."}, "notes": ["Our DFT code projects the states on free atoms' orbitals, made orthogonal by Löwdin's method, and our own script averages over energy, so counts and shares are approximate.", "A shell's centre is the mean energy of the middle 80% of its filled states, over all its element's atoms, and its marks are the means around their 10% and 90% points. Its count includes its share of the bonds, so a formally empty shell has one too.", "Energies are from the Fermi level, and states are counted down to −12 eV. A shell may have gaps between its marks, so its centre is a mean and needn't be a level. Weight in a distant band can pull a mark far out, and the centre too.", "Densities of states are of both spins, and are converged to about 5%, except beside narrow peaks and in dips. Those at the Fermi level are averaged over about 0.1 eV, so beside a steep edge they take in its tail.", "The rest of the states lies in shells that aren't named, such as most elements' outer s, or in no orbital, as between the atoms. Most metals' empty p shells aren't projected on, so their neighbours' counts and shares take in part of that weight.", "The remaining notes are on the crystal's structure and ground state.", "r²SCAN can give a metal moments that are too large, or that the real one lacks, and can choose the wrong order."], "values": {"filled_shells": {"Fe 3d": {"electrons_per_atom": 6.3, "centre_eV": -4.2, "lower_mark_eV": -5.6, "upper_mark_eV": -1.5}, "Pd 4d": {"electrons_per_atom": 9.5, "centre_eV": -2.9, "lower_mark_eV": -4.9, "upper_mark_eV": -0.9}, "Cu 3d": {"electrons_per_atom": 9.8, "centre_eV": -2.16, "lower_mark_eV": -4.0, "upper_mark_eV": -1.0}}, "states_at_the_fermi_level_per_eV_per_atom": 0.3, "mean_states_per_eV_per_atom_in_ranges_from_the_fermi_level": {"−1.5 to 0 eV": 1.67, "−0.3 to 0 eV": 0.31, "0 to 0.3 eV": 0.34, "0 to 1.5 eV": 0.44}, "shares_at_the_fermi_level_percent": {"Pd 4d": 29, "Fe 3d": 20, "Cu 3d": 19, "the rest": 32}, "states_at_the_fermi_level_per_eV_per_atom_of_its_element": {"Fe 3d": 0.74, "Pd 4d": 0.17, "Cu 3d": 0.14}}, "structure": {"cell": {"a": 4.223, "b": 12.65, "c": 5.983}, "sites": [["Fe", "2a", 0, 0, 0], ["Pd", "4l", 0, 0.5, 0.2482], ["Pd", "8n", 0, 0.1657, 0.2498], ["Cu", "2d", 0, 0, 0.5], ["Cu", "4i", 0, 0.3319, 0], ["Cu", "4j", 0, 0.3333, 0.5]], "relaxed_in": "r²SCAN", "starting_structure": "a calculated one from the Alexandria database"}, "ground_state": {"method": "r²SCAN", "program": "our DFT code", "energy_above_hull_meV_per_atom": 0, "magnetic_order": "ferromagnetic"}, "notes_on_the_results": {"notes": ["Within 1.5 eV of the Fermi level the density of states, per eV and atom and averaged over about 0.1 eV, is highest (4.09) at the lower end of that range. Within 1.5 eV of the Fermi level it is lowest (0.30) at the Fermi level."]}, "run_times": {"this_property": ["Our DFT code, r²SCAN single point with density of states (12 atoms, 486 k-points, 2,816-point k-mesh for the density of states, spin-polarised): 1.9 min on 16 vCPUs (AMD EPYC)."]}}